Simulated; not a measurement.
{"formula": "LiCaNiF6", "space_group": "P-31c", "property": "infrared spectrum", "method": {"name": "r²SCAN+U (U = 2.4 eV on Ni), from the harmonic vibrations at Γ and the Born charges, with those charges from Berry phases, and with the electronic permittivity in PBEsol+U (U = 6.2 eV on Ni)", "program": "dft", "known_error": "In our tests of r²SCAN on 200 measured infrared and Raman lines of 41 crystals, half of the frequencies were within 1.6% and nine in ten within 7%, soft ones worst, but no intensity was compared with a measurement; none of those tests was on a magnet."}, "notes": ["By symmetry, the optical modes are 3A1g + 8Eg, seen in Raman spectra alone; 5A2u + 9Eu, seen in infrared spectra alone; and 4A1u + 5A2g, seen in neither.", "Only a few kinds of bond are examined in naming a mode's motion, so it may also stretch others.", "The lines are at their harmonic, transverse frequencies. Stability away from Γ wasn't calculated. Intensities are areas, averaged over directions and for a mole of the formula as it's written. A relative one has the largest as 100, and is null where symmetry forbids the line. Brackets give the direction of the field that is absorbed. Only the main shares of the kinetic energy are given.", "The remaining notes are on the crystal's structure and ground state.", "In our tests on five chlorides and bromides, the gap in r²SCAN with a U was up to 1.5 eV too narrow. We have tested no fluoride, whose gap may be several eV too narrow.", "r²SCAN+U can choose the wrong magnetic order, or give one to a crystal that really has none."], "caution": "Some of these results are doubtful; see the notes after them.", "structure": {"cell": {"a": 5.077, "c": 9.73}, "sites": [["Li", "2c", "1/3", "2/3", 0.25], ["Ca", "2b", 0, 0, 0], ["Ni", "2d", "2/3", "1/3", 0.25], ["F", "12i", 0.0159, 0.3648, 0.6408]], "relaxed_in": "r²SCAN+U (U = 2.4 eV on Ni)", "starting_structure": "a calculated one from the Materials Project"}, "values": {"infrared_active_lines": 14, "strongest_line_cm-1": 400, "its_intensity_km_per_mol": 693, "total_intensity_km_per_mol": 2715, "highest_polar_longitudinal_frequency_cm-1": 587, "lines": [{"frequency_cm-1": 91, "symmetry": "Eg", "relative_intensity": null, "raman_active": true, "kinetic_energy": "F 68%, Ni 29%", "motion": "shifts NiF₆ groups"}, {"frequency_cm-1": 114, "symmetry": "A2g", "relative_intensity": null, "raman_active": false, "kinetic_energy": "F 66%, Ni 33%", "motion": "shifts NiF₆ groups"}, {"frequency_cm-1": 116, "symmetry": "Eu (⊥ c)", "relative_intensity": 2, "raman_active": false, "kinetic_energy": "F 90%", "motion": "turns NiF₆ groups"}, {"frequency_cm-1": 123, "symmetry": "A2u (∥ c)", "relative_intensity": 12, "raman_active": false, "kinetic_energy": "F 73%, Ca 26%", "motion": "turns NiF₆ groups"}, {"frequency_cm-1": 150, "symmetry": "Eg", "relative_intensity": null, "raman_active": true, "kinetic_energy": "F 100%", "motion": "turns NiF₆ groups"}, {"frequency_cm-1": 153, "symmetry": "Eu (⊥ c)", "relative_intensity": 21, "raman_active": false, "kinetic_energy": "F 74%, Ca 26%", "motion": "bends NiF₆ groups"}, {"frequency_cm-1": 184, "symmetry": "Eu (⊥ c)", "relative_intensity": 1, "raman_active": false, "kinetic_energy": "Ca 80%, F 18%"}, {"frequency_cm-1": 214, "symmetry": "Eg", "relative_intensity": null, "raman_active": true, "kinetic_energy": "F 88%", "motion": "bends NiF₆ groups"}, {"frequency_cm-1": 215, "symmetry": "A2g", "relative_intensity": null, "raman_active": false, "kinetic_energy": "F 37%, Li 36%, Ni 27%", "motion": "bends NiF₆ groups"}, {"frequency_cm-1": 219, "symmetry": "A2u (∥ c)", "relative_intensity": 3, "raman_active": false, "kinetic_energy": "Ni 37%, F 36%, Li 28%", "motion": "bends NiF₆ groups"}, {"frequency_cm-1": 228, "symmetry": "A1u", "relative_intensity": null, "raman_active": false, "kinetic_energy": "Ca 56%, F 44%"}, {"frequency_cm-1": 239, "symmetry": "A1u", "relative_intensity": null, "raman_active": false, "kinetic_energy": "F 91%", "motion": "bends NiF₆ groups"}, {"frequency_cm-1": 246, "symmetry": "A2g", "relative_intensity": null, "raman_active": false, "kinetic_energy": "F 85%", "motion": "turns NiF₆ groups"}, {"frequency_cm-1": 247, "symmetry": "Eu (⊥ c)", "relative_intensity": 3, "raman_active": false, "kinetic_energy": "F 55%, Ca 28%, Ni 16%", "motion": "bends NiF₆ groups"}, {"frequency_cm-1": 256, "symmetry": "A1g", "relative_intensity": null, "raman_active": true, "kinetic_energy": "F 100%", "motion": "bends NiF₆ groups"}, {"frequency_cm-1": 275, "symmetry": "Eu (⊥ c)", "relative_intensity": 41, "raman_active": false, "kinetic_energy": "F 77%, Ca 22%"}, {"frequency_cm-1": 276, "symmetry": "Eg", "relative_intensity": null, "raman_active": true, "kinetic_energy": "F 93%", "motion": "bends NiF₆ groups"}, {"frequency_cm-1": 296, "symmetry": "A2u (∥ c)", "relative_intensity": 38, "raman_active": false, "kinetic_energy": "F 50%, Ca 31%, Li 16%"}, {"frequency_cm-1": 325, "symmetry": "Eg", "relative_intensity": null, "raman_active": true, "kinetic_energy": "F 75%, Li 19%"}, {"frequency_cm-1": 331, "symmetry": "Eu (⊥ c)", "relative_intensity": 15, "raman_active": false, "kinetic_energy": "F 66%, Li 25%"}, {"frequency_cm-1": 331, "symmetry": "A2g", "relative_intensity": null, "raman_active": false, "kinetic_energy": "F 51%, Li 49%"}, {"frequency_cm-1": 332, "symmetry": "A2u (∥ c)", "relative_intensity": 1, "raman_active": false, "kinetic_energy": "Li 45%, F 27%, Ca 24%"}, {"frequency_cm-1": 335, "symmetry": "A1g", "relative_intensity": null, "raman_active": true, "kinetic_energy": "F 100%", "motion": "bends NiF₆ groups"}, {"frequency_cm-1": 356, "symmetry": "Eg", "relative_intensity": null, "raman_active": true, "kinetic_energy": "F 61%, Li 23%, Ni 16%"}, {"frequency_cm-1": 364, "symmetry": "Eu (⊥ c)", "relative_intensity": 6, "raman_active": false, "kinetic_energy": "F 58%, Ni 21%", "motion": "bends NiF₆ groups"}, {"frequency_cm-1": 373, "symmetry": "A1u", "relative_intensity": null, "raman_active": false, "kinetic_energy": "F 74%, Ca 26%", "motion": "bends NiF₆ groups"}, {"frequency_cm-1": 400, "symmetry": "Eu (⊥ c)", "relative_intensity": 100, "raman_active": false, "kinetic_energy": "Li 57%, F 43%"}, {"frequency_cm-1": 405, "symmetry": "Eg", "relative_intensity": null, "raman_active": true, "kinetic_energy": "Li 51%, F 49%"}, {"frequency_cm-1": 481, "symmetry": "A2u (∥ c)", "relative_intensity": 67, "raman_active": false, "kinetic_energy": "F 62%, Ni 30%", "motion": "stretches Ni–F antisymmetrically"}, {"frequency_cm-1": 486, "symmetry": "Eu (⊥ c)", "relative_intensity": 82, "raman_active": false, "kinetic_energy": "F 68%, Ni 30%", "motion": "stretches Ni–F antisymmetrically"}, {"frequency_cm-1": 492, "symmetry": "Eg", "relative_intensity": null, "raman_active": true, "kinetic_energy": "F 67%, Ni 31%", "motion": "stretches Ni–F antisymmetrically"}, {"frequency_cm-1": 534, "symmetry": "A1g", "relative_intensity": null, "raman_active": true, "kinetic_energy": "F 100%", "motion": "stretches Ni–F symmetrically"}, {"frequency_cm-1": 549, "symmetry": "A1u", "relative_intensity": null, "raman_active": false, "kinetic_energy": "F 91%", "motion": "stretches Ni–F symmetrically"}, {"frequency_cm-1": 581, "symmetry": "A2g", "relative_intensity": null, "raman_active": false, "kinetic_energy": "F 61%, Ni 28%", "motion": "stretches Ni–F antisymmetrically"}]}, "ground_state": {"method": "r²SCAN+U", "program": "dft", "energy_above_hull_meV_per_atom": 23, "magnetic_order": "antiferromagnetic", "kind_of_order_is_decided_in_this_method": false}, "notes_on_the_results": {"notes": ["HSE06 gave no electronic permittivity. In HSE06 this magnet came out with no gap, or almost none. Its states weren't searched in that functional, so that needn't be the lowest. So PBEsol stood in for HSE06, with a U of 6.2 eV on Ni. In our tests PBEsol+U's value was 8 to 34% above HSE06's in seven magnets, and 81% in one with a narrow gap, so it doesn't compare well with another crystal's in HSE06.", "The second strongest line, at 486 cm⁻¹, is 82% as strong as the strongest, so a small error could make them change places.", "The Born charges, as means over directions and each element's atoms, are 1.04 for Li, 2.60 for Ca, 2.92 for Ni and −1.09 for F. A line's dipole needn't follow from the mean Born charges, since their principal values run from −1.76 to −0.65 for F.", "The remaining notes are on the crystal's structure and ground state.", "Another structure of this formula, one from the Materials Project in space group Cc, which starts out like the crystal and relaxes to a lower minimum that is 2% smaller in volume, lies 10 meV per atom below the crystal.", "The magnetic order is undecided, since the lowest states are too close to rank with confidence.", "The gap depends on the order: in r²SCAN+U and on the same k-points, another state, with a net moment of 3.0 μB per formula unit, has a gap that is 0.05 eV narrower."]}, "run_times": {"this_property": ["r²SCAN+U finite-difference Γ-point phonons with their ground state (18 atoms, 75 k-points, spin-polarised): 9.0 min on 16 vCPUs (Intel Xeon).", "r²SCAN+U single point with Berry-phase polarisation (18 atoms, 108 k-points, spin-polarised): 31 s on 4 vCPUs (Intel Xeon).", "r²SCAN+U single point with Berry-phase polarisation, 9 runs (18 atoms, 108 k-points, spin-polarised): 31 to 56 s each on 16 vCPUs (Intel Xeon), summing to 5.9 min.", "HSE06 single point (18 atoms, 32 k-points, spin-polarised): 6.7 min on 16 vCPUs (Intel Xeon).", "PBEsol+U single point, 5 runs (18 atoms, spin-polarised): from 6 s (32 k-points, light settings) to 43 s (256 k-points) on 4 vCPUs, summing to 77 s.", "PBEsol+U search for the lowest filling of the orbitals, 2 runs (18 atoms, 12 k-points, spin-polarised, light settings): 14 s to 3.6 min each on 4 vCPUs.", "PBEsol+U single point with band energies, 3 runs (18 atoms, 256 k-points, spin-polarised): from 20 s (bands at 52 k-points) to 46 s (bands at 24 k-points) on 16 vCPUs (Intel Xeon), summing to 89 s.", "PBEsol+U DFPT permittivity and Born charges with their ground state (18 atoms, 75 k-points, 144-point k-mesh for the field's response in a reduced basis, spin-polarised): 3.8 min on 16 vCPUs (Intel Xeon).", "Together these used 7.5 vCPU-hours."]}}